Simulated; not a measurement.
{"property": "capture of carriers at a defect's level", "host": "wurtzite GaN", "formula": "GaN", "space_group": "P6_3mc", "defect": "B on a site of Ga next to Mn on a site of Ga", "symbol": "B_Ga–Mn_Ga", "level": "(0/-1)", "series": ["Capture at the levels of B_Ga–Mn_Ga in wurtzite GaN", "Capture at the (0/-1) level of B_Ga in wurtzite GaN, alone and with a neighbouring defect", "Capture at the (0/-1) level of Mn_Ga in wurtzite GaN, alone and with a neighbouring defect"], "method": "Every value is calculated by DFT, and not measured, in our plane-wave PAW DFT code. Each is under its method's name: the screened hybrid HSE06; DD-r²SCAN, which is r²SCAN with a share of 1/ε∞ = 0.184 of unscreened exact exchange; the middle-range hybrid HISS; or plain r²SCAN, whose gap is too narrow. The cell has 156 sites, on r²SCAN's lattice, with one mean-value k-point and smooth cutoffs centred on 480 eV (HSE06 and HISS) and 510 eV (DD-r²SCAN and r²SCAN). Each charge's start came from a search of many sites, shapes and spins in r²SCAN and HSE06, on an earlier build. HSE06 relaxed those starts. To find two states that a downhill path joins, one charge's structure is then given the other charge and relaxed. Each method relaxed both states at those spins, and followed each along the line through the minima, with closed shells kept unpolarised. Lower electronic states were searched for at both minima's structures, and not at the other points. The points take a looser SCF tolerance than the default, which moved a test's energy by under 0.2 meV. Where the carrier leaves its orbital on the defect, the difference of the two curves is extended as a straight line. Levels have Kumagai and Oba's correction (Phys. Rev. B 89, 195205), and count from that method's own band edges. The ions beyond the cell are added, as a second vibration that a point charge displaces, to the relaxation energies, Huang–Rhys factors, light, barriers and cross-sections. Cross-sections follow Alkauskas, Yan and Van de Walle (Phys. Rev. B 90, 075202), on each method's anharmonic curves. All take HSE06's electron–phonon coupling with the bands within 26 meV of the edge, uncorrected for the cell's charge, and a point charge's Sommerfeld factor at HSE06's harmonic mean mass. That analysis is by our own code. There is no spin–orbit coupling, dispersion term, vibrational entropy or narrowing of the gap by vibrations.", "lab_check": {"result": "This kind missed most of the marks that were set before it was compared with measurements. Only its levels passed. The figures are HSE06's, mostly for Si, Ge and GaN, and no gate oxide or silicon nitride was checked.", "levels": "Passed in HSE06 and DD-r²SCAN, and missed in the other two. 55 of 57 were found, and missed by 0.13 eV on average (10% of the gap), and by up to 0.67. DD-r²SCAN's missed by 0.13, HISS's by 0.18 and r²SCAN's by 0.28. Differences within a host missed by 0.14 eV, which is 90% of their mean size, though those over 0.2 eV had the right sign in 93% of pairs. The only three in oxides (Ga₂O₃ and ZnO) were all about 0.4 eV too shallow (34 to 71% of their depth). HSE06's gaps of GaN and AlN are 8% too narrow, and the other hybrids' 5 to 16% too wide. Oxides' gaps may be further off.", "relaxation_energies": "Missed. 20 were too large by 0.17 eV on average (53% of the measured mean), as an offset and not a factor, and the other hybrids' were larger still. In GaN about 0.07 eV of that comes from how the measured ones are defined. Changes within a host were good to 28%, and those over 0.1 eV had the right sign in 96% of pairs. Ten phonon energies were 37% too low, largely as they leave out the ions beyond the cell.", "light": "Missed. All 16 energies were too low, by 0.45 eV on average (17%; DD-r²SCAN's missed by 12% and HISS's by 11%) and by up to 1.3 in ZnO, though changes over 0.2 eV within a host all had the right sign. Ten widths in GaN were within 11% on average, but their order was unreliable.", "cross_sections": "Missed badly. 30 of 44 got a value. The 16 that release under three times their relaxation energy were off by a median factor of 10, and by up to 10⁵. The other 14 were off by a median factor of about 6,000, and by up to 10¹⁰ or more, nearly all too low, as were all 7 at attractive centres.", "barriers": "Missed. The cross-sections' own had a value for only 11, which missed by 0.02 eV on average, or as much as their size. Of the 16 classical barriers on the curves, 8 were under 0.1 eV, and the rest were 0.12 to 2.3 eV. So a high barrier or a small cross-section here doesn't show that the real capture is slow."}, "known_error": "A random sample, of 69 levels of 25 defects, was repeated in HSE06 in a cell about twice as large, at one k-point. In gaps over 2 eV the levels moved by 0.3% of the gap on average, the relaxation energies by 1.5% of their mean and the barriers by 5% of theirs. In narrower gaps those were 1.3%, 7% and 27%, the last mostly in a few cases. Cross-sections typically moved under twofold, but at worst by over 10⁵ (in Ge). By the later, fuller set of those repeats, about one in nine distances between the minima, and one in seven Huang–Rhys factors, moved by 10% or more. Searching 26 crossings in all coordinates changed their barriers by about 20% of their mean, and lowered 5 by over 0.1 eV. In a small cell, VASP's HSE06 repeated 172 sums of the two relaxation energies to 0.3% of their mean in the wider gaps, and to 0.5% in the narrower. In one more it ended in another electronic state, and was 55% higher. A barrier that rests on an extended curve is rough. Searching 61 defects again, with three times the random moves, found a lower state at 7 of their 183 stable charges (4%).", "definitions": "Q is the mass-weighted distance along the straight line from the higher charge's minimum (x = 0) to the lower's (x = 1). A charge's relaxation energy is its energy at the other's structure above its own minimum. Its phonon energy is from the cell's curvature along Q about that minimum, and its Huang–Rhys factor counts the phonons in its relaxation. A barrier on the curves is the least classical energy at which the two states meet, with the carrier at its band's edge. Tunnelling or a crossing off the line can make a real activation energy far lower, and a repulsive centre's field adds to it. Marcus's is (released − λ)²/4λ, for the mean relaxation energy λ, where the two are within twofold. A capture is inverted if it releases more than the final charge's relaxation energy. Light's energies are vertical ones, between the level and that band's edge. They're given where they lie in the gap and both charges keep the carrier on the defect, and don't show that it glows. A width is at half height, for a Gaussian. It takes one vibration along the line for all those in the cell, and so is narrower than they would give wherever soft and stiff ones both take part. A cross-section is for direct capture by many phonons alone, into one final structure, and is the coefficient over √(3kT/m), with the density-of-states mass. It leaves out capture through excited or hydrogen-like states, other vibrations, Auger capture and light, so a real one can be far larger. The carrier is taken to be in its band, though many oxides trap holes by themselves. A host's atom between the sites, with an empty site beside it, has sometimes just swung aside by about 1 Å, with its bonds whole. A small v is a vacancy.", "band_gap_eV": {"HSE06": 3.21, "DD-r²SCAN": 3.69, "HISS": 4.06, "r²SCAN": 2.36}, "level_above_valence_band_eV": {"HSE06": 1.66, "DD-r²SCAN": 1.79, "HISS": 1.71, "r²SCAN": 1.47}, "distance_between_the_minima_u½Å": {"HSE06": 1.33, "DD-r²SCAN": 1.31, "HISS": 1.33, "r²SCAN": 1.26}, "longest_move_of_an_atom_Å": {"HSE06": 0.13, "DD-r²SCAN": 0.13, "HISS": 0.15, "r²SCAN": 0.12}, "part_of_each_relaxation_energy_from_ions_beyond_the_cell_eV": 0.14, "states": [{"charge": 0, "net_spin_μB": 4, "structure_in_HSE06": "One B lies on a 4-fold site of Ga, with 4 N at 1.62 to 1.68 Å. One Mn lies on a 4-fold site of Ga, with 4 N at 1.98 to 2.00 Å. Those two atoms are 3.14 Å apart.", "relaxation_energy_eV": {"HSE06": 0.65, "DD-r²SCAN": 0.64, "HISS": 0.71, "r²SCAN": 0.57}, "phonon_energy_meV": {"HSE06": 51, "DD-r²SCAN": 52, "HISS": 55, "r²SCAN": 49}, "Huang_Rhys_factor": {"HSE06": 11.0, "DD-r²SCAN": 11.0, "HISS": 12.0, "r²SCAN": 10.0}}, {"charge": -1, "net_spin_μB": 5, "structure_in_HSE06": "One B lies on a 4-fold site of Ga, with 4 N at 1.58 to 1.70 Å. One Mn lies on a 4-fold site of Ga, with 4 N at 2.07 to 2.12 Å. Those two atoms are 3.13 Å apart.", "relaxation_energy_eV": {"HSE06": 0.72, "DD-r²SCAN": 0.72, "HISS": 0.81, "r²SCAN": 0.62}, "phonon_energy_meV": {"HSE06": 51, "DD-r²SCAN": 52, "HISS": 55, "r²SCAN": 50}, "Huang_Rhys_factor": {"HSE06": 13.0, "DD-r²SCAN": 13.0, "HISS": 14.0, "r²SCAN": 11.0}}], "electron_capture": {"reaction": "B_Ga–Mn_Ga(0) + e⁻ → B_Ga–Mn_Ga(-1)", "centre": "neutral", "energy_released_eV": {"HSE06": 1.56, "DD-r²SCAN": 1.9, "HISS": 2.35, "r²SCAN": 0.89}, "barrier_on_the_curves_eV": {"r²SCAN": 0.03}, "Marcus's_barrier_eV": {"HSE06": 0.28, "DD-r²SCAN": 0.55, "HISS": 0.83, "r²SCAN": 0.04}, "emitted_light_eV": {"HSE06": 0.84, "DD-r²SCAN": 1.18, "HISS": 1.54, "r²SCAN": 0.27}, "its_width_at_0_K_eV": {"HSE06": 0.5, "DD-r²SCAN": 0.5, "HISS": 0.55}, "absorbed_light_that_frees_the_carrier_eV": {"HSE06": 2.2, "DD-r²SCAN": 2.53, "HISS": 3.06, "r²SCAN": 1.46}, "direct_multiphonon_cross_section_at_300_K_cm²": {"HSE06": 9.9e-18, "DD-r²SCAN": 2.1e-19, "HISS": 5.2e-21, "r²SCAN": 5.3e-16}, "its_range_among_the_hybrids_in_decades": 3.3, "in_HSE06": {"coupling_eV_per_u½Å": 0.021, "coupling_taken_at": "B_Ga–Mn_Ga(-1)", "Sommerfeld_factor_at_300_K": 1.0, "coefficient_at_300_K_cm³_per_s": 2.6e-10, "cross_section_cm²": {"150 K": 7.4e-18, "450 K": 1.7e-17}, "its_activation_energy_near_300_K_eV": 0.03}}, "hole_capture": {"reaction": "B_Ga–Mn_Ga(-1) + h⁺ → B_Ga–Mn_Ga(0)", "centre": "attractive", "energy_released_eV": {"HSE06": 1.66, "DD-r²SCAN": 1.79, "HISS": 1.71, "r²SCAN": 1.47}, "barrier_rests_on_an_extended_curve_in": "HSE06, DD-r²SCAN, HISS and r²SCAN", "Marcus's_barrier_eV": {"HSE06": 0.35, "DD-r²SCAN": 0.46, "HISS": 0.29, "r²SCAN": 0.33}, "emitted_light_eV": {"HSE06": 1.01, "DD-r²SCAN": 1.16, "HISS": 1.0, "r²SCAN": 0.9}, "its_width_at_0_K_eV": {"HSE06": 0.44, "DD-r²SCAN": 0.43, "HISS": 0.45, "r²SCAN": 0.41}, "absorbed_light_that_frees_the_carrier_eV": {"HSE06": 2.38, "DD-r²SCAN": 2.51, "HISS": 2.52, "r²SCAN": 2.09}, "doubts_on_the_cross_section": "An attractive centre often captures much faster through its hydrogen-like states.", "direct_multiphonon_cross_section_at_300_K_cm²": {"HSE06": 1.8e-17, "DD-r²SCAN": 3.6e-18, "HISS": 7e-17, "r²SCAN": 5.2e-17}, "its_range_among_the_hybrids_in_decades": 1.3, "in_HSE06": {"coupling_eV_per_u½Å": 0.044, "coupling_taken_at": "B_Ga–Mn_Ga(0)", "Sommerfeld_factor_at_300_K": 12.0, "coefficient_at_300_K_cm³_per_s": 1.8e-10, "cross_section_cm²": {"150 K": 1.6e-17, "450 K": 3.6e-17}, "its_activation_energy_near_300_K_eV": 0.03}}, "agreement_between_methods": {"the_level_lies": {"in the gap's upper half": "HSE06 and r²SCAN", "in the gap's lower half": "DD-r²SCAN and HISS"}, "the_lower_barrier_on_the_curves_is": {"the electron's": "HSE06, DD-r²SCAN and r²SCAN", "the hole's": "HISS"}, "the_electron's_capture_is": {"inverted": "HSE06, DD-r²SCAN, HISS and r²SCAN"}, "the_hole's_capture_is": {"inverted": "HSE06, DD-r²SCAN, HISS and r²SCAN"}, "range_of_λ_among_the_hybrids_as_percent_of_its_mean": 12}, "atoms_in_HSE06": {"orbital_that_takes_the_carrier": "By Löwdin's projections at x = 0.5 and one k-point, which can make like atoms differ, it has 43% on Mn1 (mostly d), 13% on N1 (mostly p), 12% on N5 (mostly p), 9% on N6 (mostly p) and 7% on N7 (mostly p), and 2% on the half of the atoms that is furthest from the defect.", "bonds_and_near_distances_that_change_most_Å_from_0_to_-1": ["N1–Mn1 1.998 → 2.121", "N6–Mn1 1.980 → 2.090", "N5–Mn1 1.976 → 2.078", "N7–Mn1 1.997 → 2.069", "N1–Ga1 2.036 → 1.964", "Ga2–N5 1.972 → 1.905"], "columns": "atom | place at x = 0, in Å from the defect's middle | move to x = 1, in Å | moments at x = 0 and 1, in μB | Bader charges likewise", "nearest_atoms": ["B1 | -0.76 -1.37 0.02 | -0.03 0.03 -0.03 | 0.01 0.01 | 2.18 2.18", "Mn1 | 0.76 1.37 -0.02 | 0.02 -0.01 0.01 | 3.70 4.42 | 1.56 1.32", "N1 | -0.75 0.16 -0.50 | -0.11 -0.02 -0.06 | 0.00 0.06 | -1.76 -1.86", "N2 | -2.12 -2.15 -0.53 | -0.02 -0.02 -0.01 | 0.00 0.00 | -1.78 -1.78", "N3 | 0.60 -2.15 -0.54 | 0.00 0.01 -0.01 | 0.00 0.00 | -1.78 -1.77", "N4 | -0.76 -1.36 1.70 | -0.01 0.01 -0.01 | 0.00 0.00 | -1.77 -1.76", "N5 | 0.79 1.44 1.96 | 0.06 -0.02 0.12 | 0.02 0.07 | -1.64 -1.72", "N6 | 0.87 3.26 -0.60 | -0.04 0.08 -0.06 | 0.03 0.06 | -1.67 -1.72", "N7 | 2.43 0.49 -0.67 | 0.09 -0.04 0.01 | 0.06 0.07 | -1.67 -1.72", "Ga1 | -0.74 0.43 -2.52 | -0.01 0.00 0.01 | 0.01 0.02 | 1.66 1.67", "Ga2 | 2.41 0.51 2.58 | 0.01 -0.01 0.03 | 0.01 0.02 | 1.68 1.69"]}, "curves_in_HSE06": {"columns": "x | Q in u½Å | the cell's energy in eV above its own minimum, of B_Ga–Mn_Ga(0) | of B_Ga–Mn_Ga(-1). Brackets mark a point that the curve leaves out, as one charge's electrons are changing their state there or before it, and a dash one that wasn't obtained.", "points": ["-2.00 | -2.65 | 2.615 | –", "-1.50 | -1.99 | 1.414 | (3.676)", "-1.01 | -1.33 | 0.615 | 2.397", "-0.51 | -0.68 | 0.152 | 1.339", "0.00 | 0.00 | 0.000 | 0.577", "0.25 | 0.33 | 0.034 | 0.321", "0.50 | 0.66 | 0.133 | 0.141", "0.75 | 0.99 | 0.291 | 0.035", "1.00 | 1.33 | 0.504 | 0.000", "1.50 | 1.99 | 1.070 | 0.135", "2.05 | 2.72 | (1.833) | 0.591", "2.64 | 3.50 | – | 1.390", "3.26 | 4.33 | – | 2.589"]}, "host_crystal": {"primitive_cell_Å": ["3.1839 0.0000 0.0000", "-1.5920 2.7574 0.0000", "0.0000 0.0000 5.1846"], "supercell_matrix": [[3, -1, 1], [-2, -3, 2], [1, -2, -2]], "nearest_image_Å": 12.6, "means_over_directions_in_r²SCAN": {"optical_permittivity": 5.43, "static_permittivity": 9.95, "mean_longitudinal_optical_phonon_meV": 91}, "masses_of_one_band_and_valley_in_HSE06": {"electron": {"density_of_states": 0.2, "harmonic_mean": 0.2}, "hole": {"density_of_states": 1.4, "harmonic_mean": 0.51}}}, "run_times": ["HSE06 relaxation and search for lower electronic states in our DFT code, 3 runs (156 atoms): 30 to 47 s each on one H100.", "HSE06 in our DFT code: both charges' relaxations, the points of both curves, and the searches for lower electronic states (156 atoms): 278 s on one H100.", "HSE06 relaxation of the perfect supercell, and band edges in the primitive cell, in our DFT code (156 atoms): 19 s on one H200.", "HSE06 electron–phonon couplings with the band edges in our DFT code (156 atoms): 180 s on one H100.", "DD-r²SCAN in our DFT code: both charges' relaxations, the points of both curves, and the searches for lower electronic states (156 atoms): 378 s on one H100.", "DD-r²SCAN relaxation of the perfect supercell, and band edges in the primitive cell, in our DFT code (156 atoms): 17 s on one H200.", "HISS in our DFT code: both charges' relaxations, the points of both curves, and the searches for lower electronic states (156 atoms): 335 s on one H100.", "HISS relaxation of the perfect supercell, and band edges in the primitive cell, in our DFT code (156 atoms): 28 s on one H200.", "r²SCAN in our DFT code: both charges' relaxations, the points of both curves, and the searches for lower electronic states (156 atoms): 1,268 s on 32 vCPUs (AMD EPYC 9755).", "r²SCAN relaxation of the perfect supercell, and band edges in the primitive cell, in our DFT code (156 atoms): 12 s on one H200."]}